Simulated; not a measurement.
{"formula": "Sr2Rh3Ga", "space_group": "R-3m", "property": "electric field gradients and quadrupole couplings", "method": {"name": "r²SCAN", "program": "dft", "known_error": "In our tests on 74 crystals, 83 quadrupole couplings of various elements lay typically 10% from the measured ones, and within 25% four times in five, though small ones can be far off."}, "notes": ["The gradients are for atoms at rest. Vzz is the tensor's principal value of largest size. A coupling is the size of eQVzz/h, for the isotope's tabulated quadrupole moment Q (Stone, IAEA, INDC(NDS)-0833, 2021)."], "caution": "Some of these results are doubtful; see the notes after them.", "values": {"sites": {"Sr": {"Vzz_1e21_V_per_m2": 1.69, "asymmetry": 0.0, "isotope": "87Sr", "quadrupole_coupling_size_MHz": 12.5, "highest_NQR_line_MHz": 2.08}, "Rh": {"Vzz_1e21_V_per_m2": -7.95, "asymmetry": 0.41}, "Ga": {"Vzz_1e21_V_per_m2": -7.81, "asymmetry": 0.0, "Vzz_axis": "along c", "isotope": "69Ga", "quadrupole_coupling_size_MHz": 32.3, "highest_NQR_line_MHz": 16.1}}}, "structure": {"cell": {"a": 5.669, "c": 12.367}, "sites": [["Sr", "6c", 0, 0, 0.373], ["Rh", "9d", 0.5, 0, 0.5], ["Ga", "3a", 0, 0, 0]], "relaxed_in": "r²SCAN", "starting_structure": "a calculated one from the Alexandria database"}, "ground_state": {"method": "r²SCAN", "program": "dft", "energy_above_hull_meV_per_atom": 3, "magnetic_order": "none"}, "notes_on_the_results": {"notes": ["By Löwdin's projections, Ga's p orbital along the axis of Vzz holds 0.84 electrons, and the two across it 0.69 each on average. These counts move charge from anions to cations, so they compare only between sites with like neighbours, and to about 0.03 electron. In our tests an imbalance of under 0.2 electron followed the gradient poorly.", "At Sr and Rh, a coarser mesh of k-points may change the gradient by up to a quarter, or by 0.04 × 10²¹ V/m² where it is small."]}, "run_times": {"this_property": ["r²SCAN single point with electric field gradients (6 atoms, 16×16×16 k-mesh): 15 s on 16 vCPUs (AMD EPYC).", "r²SCAN single point with electric field gradients (6 atoms, 12×12×12 k-mesh): 20 s on 4 vCPUs (AMD EPYC).", "r²SCAN single point (6 atoms, 784 k-points): 17 s on 4 vCPUs (AMD EPYC).", "Together these used 6.5 vCPU-minutes."]}}